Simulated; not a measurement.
{"formula": "KSbF6", "space_group": "P4_2/mcm", "property": "electric field gradients and quadrupole couplings", "method": {"name": "r²SCAN", "program": "dft", "known_error": "In our tests on 74 crystals, 83 quadrupole couplings of various elements lay typically 10% from the measured ones, and within 25% four times in five, though small ones can be far off."}, "notes": ["The gradients are for atoms at rest. Vzz is the tensor's principal value of largest size. A coupling is the size of eQVzz/h, for the isotope's tabulated quadrupole moment Q (Stone, IAEA, INDC(NDS)-0833, 2021). A site's number counts its element's sites in the structure's order.", "Spin–orbit coupling is left out, which can move the gradients at and beside Sb. In our tests it moved some heavy elements' by next to nothing, and Bi's in Bi₂Se₃ by over half.", "The remaining notes are on the crystal's structure and ground state.", "The gap of a halide in r²SCAN is typically 25 to 35% too narrow, by our tests."], "structure": {"cell": {"a": 5.231, "c": 9.71}, "sites": [["K", "2b", 0, 0, 0.25], ["Sb", "2c", 0.5, 0.5, 0], ["F", "4i", 0.243, 0.243, 0], ["F", "8o", 0.3181, 0.3181, 0.3632]], "relaxed_in": "r²SCAN", "starting_structure": "a calculated one from the Materials Project"}, "values": {"sites": {"K": {"Vzz_1e21_V_per_m2": 0.44, "asymmetry": 0.0, "isotope": "39K", "quadrupole_coupling_size_MHz": 0.64, "highest_NQR_line_MHz": 0.32}, "Sb": {"Vzz_1e21_V_per_m2": -1.12, "asymmetry": 0.34, "Vzz_axis": "at right angles to c", "isotope": "121Sb", "quadrupole_coupling_size_MHz": 14.6, "highest_NQR_line_MHz": 4.3}, "F1": {"Vzz_1e21_V_per_m2": 15.2, "asymmetry": 0.09}, "F2": {"Vzz_1e21_V_per_m2": 15.7, "asymmetry": 0.04}}}, "ground_state": {"method": "r²SCAN", "program": "dft", "energy_above_hull_meV_per_atom": 0, "magnetic_order": "none"}, "notes_on_the_results": {"notes": ["By Löwdin's projections, Sb's p orbital along the axis of Vzz holds 0.48 electrons, and the two across it 0.48 each on average. These counts move charge from anions to cations, so they compare only between sites with like neighbours, and to about 0.03 electron. In our tests an imbalance of under 0.2 electron followed the gradient poorly."]}, "run_times": {"this_property": ["r²SCAN single point with electric field gradients (16 atoms, 150 k-points): 10 s on 4 vCPUs (AMD EPYC).", "r²SCAN single point (16 atoms, 150 k-points): 14 s on 4 vCPUs (AMD EPYC).", "Together these used 96 vCPU-seconds."]}}